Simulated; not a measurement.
{"series": "Core levels after adsorption of ethyl compounds, EtX, on hydroxylated monoclinic ZrO₂(-111), with 4.5 bridging OH per nm²", "what_changes": "the head group X", "about": "These values are gathered from the members' own records, and the series may have further members that aren't given here. A pair of members is compared in the methods that have both. The methods disagree on it if two put it in opposite orders, each by more than any stated margin, and it's otherwise too close to tell if one is within that margin. Signs are counted likewise. A percentage is null where the mean size is within the margin. Agreement between methods doesn't show that they're right.", "quantities": [{"quantity": "O 1s binding energy from the clean face's vacuum level, in eV", "methods_and_checks": ["Plane-wave PAW DFT in VASP 6.6.1, as the difference of total energies with and without a core hole, corrected on a surface for the hole's periodic images. Each functional takes the same structure, which r²SCAN+rVV10 in our DFT code relaxed, mostly from a learned potential's proposal. Each element's binding energies are tied to one measured line, so the functionals' agreement on their size shows little, and it's their changes between members that test them. The runs have a frozen core, and on our test molecules r²SCAN's 2p shifts of Al, Si, P and S were on average 6 to 7% larger than all-electron PySCF's, by up to 0.6 eV, and some metals' were off by as large a share or more. A small shift whose initial- and final-state parts nearly cancel can be off by a larger one. A member with unlike atoms of an element gives the sort that its note names. Unless the quantity names an element, that atom can be of another element from one member to the next, as the one that binds comes first. Outside metals each face has its own zero, its vacuum level, so a change of binding energy between faces includes that of their potentials, and spectra wouldn't show it as it stands. Members can differ in their site and coverage, and their own records have the known errors."], "members": [{"member": "EtOH", "note": "1s of O in EtOH, bonded to H and C, and to Zr of the surface; its sort is unchecked against measurements", "r²SCAN": 537.2, "HSE06": 537.2, "PBEsol": 537.24}, {"member": "EtCOOH", "note": "1s of O in EtCOOH, bonded to C, and to Zr of the surface; its sort is unchecked against measurements", "r²SCAN": 536.77, "HSE06": 536.75, "PBEsol": 536.81}], "agreement": {"margin": 0.1, "all methods": {"on_each_member's_sign": {"agree": 2, "disagree": 0}, "on_each_pair's_order": {"agree": 1, "disagree": 0}}, "HSE06 against r²SCAN": {"on_each_member's_sign": {"agree": 2, "disagree": 0}, "on_each_pair's_order": {"agree": 1, "disagree": 0}, "mean_difference": -0.01, "mean_absolute_difference_as_percent_of_the_mean_size": 0.0, "mean_absolute_difference_in_changes_between_members_as_percent_of_their_mean_size": 4.7}, "PBEsol against r²SCAN": {"on_each_member's_sign": {"agree": 2, "disagree": 0}, "on_each_pair's_order": {"agree": 1, "disagree": 0}, "mean_difference": 0.04, "mean_absolute_difference_as_percent_of_the_mean_size": 0.0, "mean_absolute_difference_in_changes_between_members_as_percent_of_their_mean_size": 0.0}}}, {"quantity": "shift of the named atom's line from the free molecule's, in eV", "methods_and_checks": ["Plane-wave PAW DFT in VASP 6.6.1, as the difference of total energies with and without a core hole, corrected on a surface for the hole's periodic images. Each functional takes the same structure, which r²SCAN+rVV10 in our DFT code relaxed, mostly from a learned potential's proposal. Each element's binding energies are tied to one measured line, so the functionals' agreement on their size shows little, and it's their changes between members that test them. The runs have a frozen core, and on our test molecules r²SCAN's 2p shifts of Al, Si, P and S were on average 6 to 7% larger than all-electron PySCF's, by up to 0.6 eV, and some metals' were off by as large a share or more. A small shift whose initial- and final-state parts nearly cancel can be off by a larger one. A member with unlike atoms of an element gives the sort that its note names. Unless the quantity names an element, that atom can be of another element from one member to the next, as the one that binds comes first. Outside metals each face has its own zero, its vacuum level, so a change of binding energy between faces includes that of their potentials, and spectra wouldn't show it as it stands. Members can differ in their site and coverage, and their own records have the known errors."], "members": [{"member": "EtOH", "note": "1s of O in EtOH, bonded to H and C, and to Zr of the surface; counted from free EtOH's O bonded to H and C; its sort is unchecked against measurements", "r²SCAN": -1.56, "HSE06": -1.56, "PBEsol": -1.59}, {"member": "EtSH", "note": "2p3/2 of S in EtSH, bonded to H and C, and to Zr of the surface; counted from free EtSH's S bonded to H and C; its sort is unchecked against measurements", "r²SCAN": -1.02, "HSE06": -0.97, "PBEsol": -1.07}, {"member": "EtCOOH", "note": "1s of O in EtCOOH, bonded to C, and to Zr of the surface; counted from free EtCOOH's O bonded to C; its sort is unchecked against measurements", "r²SCAN": -1.29, "HSE06": -1.31, "PBEsol": -1.32}, {"member": "EtI", "note": "3d5/2 of I in EtI, bonded to C, and to Zr of the surface; counted from free EtI's I bonded to C; its sort is unchecked against measurements", "r²SCAN": -0.63, "HSE06": -0.61, "PBEsol": -0.71}], "agreement": {"margin": 0.1, "all methods": {"on_each_member's_sign": {"agree": 4, "disagree": 0}, "on_each_pair's_order": {"agree": 6, "disagree": 0}}, "HSE06 against r²SCAN": {"on_each_member's_sign": {"agree": 4, "disagree": 0}, "on_each_pair's_order": {"agree": 6, "disagree": 0}, "mean_difference": 0.0125, "mean_absolute_difference_as_percent_of_the_mean_size": 2.0, "mean_absolute_difference_in_changes_between_members_as_percent_of_their_mean_size": 7.5}, "PBEsol against r²SCAN": {"on_each_member's_sign": {"agree": 4, "disagree": 0}, "on_each_pair's_order": {"agree": 6, "disagree": 0}, "mean_difference": -0.0475, "mean_absolute_difference_as_percent_of_the_mean_size": 4.2, "mean_absolute_difference_in_changes_between_members_as_percent_of_their_mean_size": 5.6}}}, {"quantity": "C 1s binding energy from the clean face's vacuum level, in eV", "methods_and_checks": ["Plane-wave PAW DFT in VASP 6.6.1, as the difference of total energies with and without a core hole, corrected on a surface for the hole's periodic images. Each functional takes the same structure, which r²SCAN+rVV10 in our DFT code relaxed, mostly from a learned potential's proposal. Each element's binding energies are tied to one measured line, so the functionals' agreement on their size shows little, and it's their changes between members that test them. The runs have a frozen core, and on our test molecules r²SCAN's 2p shifts of Al, Si, P and S were on average 6 to 7% larger than all-electron PySCF's, by up to 0.6 eV, and some metals' were off by as large a share or more. A small shift whose initial- and final-state parts nearly cancel can be off by a larger one. A member with unlike atoms of an element gives the sort that its note names. Unless the quantity names an element, that atom can be of another element from one member to the next, as the one that binds comes first. Outside metals each face has its own zero, its vacuum level, so a change of binding energy between faces includes that of their potentials, and spectra wouldn't show it as it stands. Members can differ in their site and coverage, and their own records have the known errors."], "members": [{"member": "EtOH", "note": "1s of C in EtOH, bonded to 2 H, O and C; its sort is unchecked against measurements", "r²SCAN": 291.24, "HSE06": 291.3, "PBEsol": 291.19}, {"member": "EtSH", "note": "1s of C in EtSH, bonded to 2 H, C and S; its sort is unchecked against measurements", "r²SCAN": 290.41, "HSE06": 290.47, "PBEsol": 290.38}, {"member": "EtCOOH", "note": "1s of C in EtCOOH, bonded to 2 O and C; its own record has a doubt; its sort is unchecked against measurements. Its energy was slow to settle, probably as electrons drifted into a level that the hole pulls down, so every functional's value may include some or all of that transfer.", "r²SCAN": 293.58, "HSE06": 293.9, "PBEsol": 293.42}, {"member": "EtI", "note": "1s of C in EtI, bonded to 2 H, C and I; its sort is unchecked against measurements", "r²SCAN": 290.67, "HSE06": 290.76, "PBEsol": 290.62}], "agreement": {"margin": 0.1, "all methods": {"on_each_member's_sign": {"agree": 4, "disagree": 0}, "on_each_pair's_order": {"agree": 6, "disagree": 0}}, "HSE06 against r²SCAN": {"on_each_member's_sign": {"agree": 4, "disagree": 0}, "on_each_pair's_order": {"agree": 6, "disagree": 0}, "mean_difference": 0.132, "mean_absolute_difference_as_percent_of_the_mean_size": 0.0, "mean_absolute_difference_in_changes_between_members_as_percent_of_their_mean_size": 8.0}, "PBEsol against r²SCAN": {"on_each_member's_sign": {"agree": 4, "disagree": 0}, "on_each_pair's_order": {"agree": 6, "disagree": 0}, "mean_difference": -0.0725, "mean_absolute_difference_as_percent_of_the_mean_size": 0.0, "mean_absolute_difference_in_changes_between_members_as_percent_of_their_mean_size": 3.9}}}, {"quantity": "shift from the substrate's own line, of a surface atom that the species has changed, in eV", "methods_and_checks": ["Plane-wave PAW DFT in VASP 6.6.1, as the difference of total energies with and without a core hole, corrected on a surface for the hole's periodic images. Each functional takes the same structure, which r²SCAN+rVV10 in our DFT code relaxed, mostly from a learned potential's proposal. Each element's binding energies are tied to one measured line, so the functionals' agreement on their size shows little, and it's their changes between members that test them. The runs have a frozen core, and on our test molecules r²SCAN's 2p shifts of Al, Si, P and S were on average 6 to 7% larger than all-electron PySCF's, by up to 0.6 eV, and some metals' were off by as large a share or more. A small shift whose initial- and final-state parts nearly cancel can be off by a larger one. A member with unlike atoms of an element gives the sort that its note names. Unless the quantity names an element, that atom can be of another element from one member to the next, as the one that binds comes first. Outside metals each face has its own zero, its vacuum level, so a change of binding energy between faces includes that of their potentials, and spectra wouldn't show it as it stands. Members can differ in their site and coverage, and their own records have the known errors."], "members": [{"member": "EtOH", "note": "3d5/2 of surface Zr bonded to 6 O, and to O of the species; its sort is unchecked against measurements", "r²SCAN": 0.04, "HSE06": 0.06, "PBEsol": 0.04}, {"member": "EtSH", "note": "3d5/2 of surface Zr bonded to 6 O, and to S of the species; its sort is unchecked against measurements", "r²SCAN": -0.26, "HSE06": -0.27, "PBEsol": -0.25}, {"member": "EtCOOH", "note": "3d5/2 of surface Zr bonded to 6 O, and to O of the species; its sort is unchecked against measurements", "r²SCAN": 0.1, "HSE06": 0.11, "PBEsol": 0.1}, {"member": "EtI", "note": "3d5/2 of surface Zr bonded to 6 O, and to I of the species; its sort is unchecked against measurements", "r²SCAN": -0.26, "HSE06": -0.27, "PBEsol": -0.24}], "agreement": {"margin": 0.1, "all methods": {"on_each_member's_sign": {"agree": 2, "disagree": 0, "too_close_to_tell": 2}, "on_each_pair's_order": {"agree": 4, "disagree": 0, "too_close_to_tell": 2}}, "HSE06 against r²SCAN": {"on_each_member's_sign": {"agree": 2, "disagree": 0, "too_close_to_tell": 2}, "on_each_pair's_order": {"agree": 4, "disagree": 0, "too_close_to_tell": 2}, "mean_difference": 0.0025, "mean_absolute_difference_as_percent_of_the_mean_size": 7.6, "mean_absolute_difference_in_changes_between_members_as_percent_of_their_mean_size": 8.0}, "PBEsol against r²SCAN": {"on_each_member's_sign": {"agree": 2, "disagree": 0, "too_close_to_tell": 2}, "on_each_pair's_order": {"agree": 4, "disagree": 0, "too_close_to_tell": 2}, "mean_difference": 0.0075, "mean_absolute_difference_as_percent_of_the_mean_size": 4.5, "mean_absolute_difference_in_changes_between_members_as_percent_of_their_mean_size": 5.1}}}]}